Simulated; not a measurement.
{"formula": "GdCd4O(BO3)3", "space_group": "Cm", "property": "relaxed structure and ground state", "method": {"name": "rVV10", "program": "VASP 6.6.1", "in_general": "The crystal is relaxed with density functional theory in VASP, a plane-wave PAW code, using rVV10, a nonlocal van der Waals functional, with spin. DFT starts from a learned potential's guess (PET-MAD or PET-OMat) where that lies near the starting structure, and from the starting structure too where the guess goes far. A few collinear magnetic orders are tried wherever a moment survives, and the relaxation keeps the starting symmetry unless such an order lowers it. All this is at 0 K, for perfectly ordered crystals, without zero-point energy, spin–orbit coupling or a Hubbard U. VASP gives the energies, forces and stresses, and our own optimiser moves the atoms and the cell, with the stress corrected for the finite cutoff."}, "caution": "Some of these results are doubtful; see the notes after them.", "values": {"volume_Å3_per_atom": 12.44, "density_g_per_cm3": 5.93, "formation_energy_eV_per_atom": -2.164, "band_gap_eV": 1.81, "least_direct_gap_eV": 1.93, "magnetic_order": "ferromagnetic", "net_spin_moment_μB_per_formula_unit": 7.0, "largest_atomic_spin_moment_μB": 6.78}, "structure": {"cell": {"a": 8.024, "b": 15.916, "c": 3.561, "beta": 100.05}, "sites": [["Gd", "2a", 0.0036, 0, -0.0031], ["Cd", "4b", 0.1443, 0.3875, 0.336], ["Cd", "4b", 0.2675, 0.1837, 0.6404], ["B", "2a", 0.3752, 0, 0.7085], ["B", "4b", 0.457, 0.3033, 0.0907], ["O", "2a", 0.2017, 0, 0.5868], ["O", "2a", 0.8241, 0, 0.4236], ["O", "4b", 0.0946, 0.1432, 0.0758], ["O", "4b", 0.2974, 0.3247, 0.8965], ["O", "4b", 0.461, 0.0761, 0.7687], ["O", "4b", 0.4793, 0.2319, 0.3135]], "relaxed_in": "rVV10", "starting_structure": "a measured one from the Crystallography Open Database", "before_relaxation": {"space_group": "Cm", "cell": {"a": 7.992, "b": 15.777, "c": 3.494, "beta": 100.22}, "sites": [["Gd", "2a", 0, 0, 0], ["Cd", "4b", 0.1487, 0.3878, 0.3389], ["Cd", "4b", 0.2664, 0.1782, 0.6449], ["B", "2a", 0.3818, 0, 0.7086], ["B", "4b", 0.4558, 0.3014, 0.0906], ["O", "2a", 0.2108, 0, 0.5966], ["O", "2a", 0.8248, 0, 0.4146], ["O", "4b", 0.094, 0.1472, 0.0786], ["O", "4b", 0.2939, 0.3209, 0.8846], ["O", "4b", 0.4627, 0.0771, 0.7616], ["O", "4b", 0.4752, 0.2303, 0.2996]]}}, "measured": ["Measured at an unlisted temperature: a = 7.992 Å, b = 15.777 Å, c = 3.494 Å and β = 100.22° (Zou et al., Journal of Materials Chemistry, 2012; COD 7208618). The relaxed volume is 3.3% larger. In the measured cell, the relaxed fractional coordinates put every atom within 0.10 Å of its measured place."], "notes_on_the_results": {"notes": ["Relaxed GdCd₄O(BO₃)₃: space group Cm, 18 atoms in the primitive cell, 12.44 Å³ per atom, 5.93 g/cm³", "Neighbours: Gd has 6 O at 2.27 to 2.40 Å [GdO₆ octahedron, angles 76 to 104°; 2 more O at 3.23 Å]. Cd1 has 6 O at 2.29 to 2.38 Å [CdO₆ octahedron, angles 79 to 102°]. Cd2 has 7 O (5 at 2.30 to 2.42 and 2 at 2.75 to 2.79 Å) [1 more O at 2.97 Å]. B1 and B2 have 3 O at 1.38 to 1.40 Å. O1 has 1 B at 1.38 Å and 2 Gd at 2.34 and 2.40 Å. O2 has 2 Gd at 2.27 and 2.28 Å and 2 Cd at 2.29 Å. O3 has 1 B at 1.40 Å, 2 Cd at 2.33 and 2.34 Å and 1 Gd at 2.39 Å. O4 and O5 have 1 B at 1.39 Å and 3 Cd at 2.30 to 2.42 Å. O6 has 1 B at 1.38 Å and 4 Cd (2 at 2.31 to 2.35 and 2 at 2.75 to 2.79 Å). The shortest Cd–B distance is 2.77 Å, Cd–Cd 3.51 Å, Gd–Gd 3.56 Å and Gd–Cd 3.77 Å.", "Formation energy: −2.164 eV per atom, from hcp Gd (space group P6_3/mmc, antiferromagnetic in rVV10, unlike the real metal), hcp Cd (space group P6_3/mmc), α-rhombohedral B (space group R-3m) and O₂ molecules.", "Magnetism: undecided, since the lowest states are too close to rank with confidence. One has opposed spins and no net moment, and the results here are for another, which is ferromagnetic, with a net moment of 7.00 μB per formula unit (μ₀M = 0.364 T). The moments within atomic spheres, whose radii are about 0.4 of each atom's shortest bond and so grow with it, are Gd 6.78 μB.", "No state is clearly lower than this one, of those found from seven collinear starts. On the structure relaxed from parallel spins, rougher runs with fewer k-points give the states these energies in meV per Gd, by the share of Gd–Gd pairs that are opposed: half at 3.56 Å, all at 8.02 Å and half at 8.91 Å, −6.6; all at 3.56 Å, all at 8.02 Å and half at 8.91 Å, −4.3; all at 3.56 Å, none at 8.02 Å and none at 8.91 Å, −3.9; all at 3.56 Å, none at 8.02 Å and all at 8.91 Å, −2.7; parallel, 0. With the full k-points, and relaxed only where that promised a gain, the best other state lies 3.9 meV per Gd lower. That is within these runs' error, and here parallel spins are shown. The list leaves out further states, from −1.9 up.", "By our own fit to the orders' energies, the couplings compete. So a non-collinear order, which this search leaves out, is likely to be lower.", "Band gap (rVV10): 1.81 eV, indirect, from the zone-boundary point k = (0, 1, 0) to Γ. Both edges belong to the majority spin. The least direct gap within one spin is 1.93 eV, at Γ. Here k is in the reciprocal axes of the conventional cell."]}, "run_times": {"this_calculation": ["VASP, rVV10 single point, 16 runs (spin-polarised): from 51 s (18 atoms, 24 k-points, light settings) to 1.7 h (72 atoms, 36 k-points) on 32 vCPUs, summing to 3.8 h.", "The learned potential PET-OMat, finite-difference Hessian to precondition DFT's relaxation (18 atoms): 14 s on 4 vCPUs (AMD EPYC).", "VASP, rVV10 relaxation (18 atoms, 20 k-points, spin-polarised, 3 steps): 3.7 min on 32 vCPUs (AMD EPYC).", "VASP, rVV10 single point with band energies (18 atoms, 144 k-points, bands at 107 k-points, spin-polarised): 12 min on 32 vCPUs (AMD EPYC).", "Together these used 130 vCPU-hours."]}}